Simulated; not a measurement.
{"formula": "C17H17N3O3", "space_group": "P-1", "property": "band gap", "method": {"name": "HSE06, without phonons or spin–orbit coupling, but for the values that name the coupling", "program": "dft", "known_error": ""}, "notes": ["Coordinates of k are in the reciprocal axes of the conventional cell."], "values": {"band_gap_eV": 3.78, "gap_type": "indirect", "valence_top_at": "zone-boundary point k = (0.5, 0, 0)", "conduction_bottom_at": "Γ", "least_direct_gap_eV": 3.85, "least_direct_gap_at": "zone-boundary point k = (0.5, 0, 0)", "band_gap_with_spin_orbit_eV": 3.78}, "structure": {"cell": {"a": 7.619, "b": 8.573, "c": 10.792, "alpha": 87.69, "beta": 85.12, "gamma": 88.98}, "sites": [["C", "2i", 0.005, 0.204, 0.43], ["C", "2i", 0.0335, 0.7393, 0.4512], ["C", "2i", 0.0508, 0.2865, 0.1017], ["C", "2i", 0.0943, 0.3437, 0.9656], ["C", "2i", 0.1132, 0.8966, 0.6147], ["C", "2i", 0.1914, 0.7864, 0.3844], ["C", "2i", 0.196, 0.0994, -0.002], ["C", "2i", 0.2459, 0.3817, 0.5503], ["C", "2i", 0.2416, 0.7282, 0.2578], ["C", "2i", 0.2933, 0.9589, 0.9598], ["C", "2i", 0.3002, 0.8867, 0.4397], ["C", "2i", 0.3255, 0.8332, 0.0442], ["C", "2i", 0.3375, 0.4696, 0.6437], ["C", "2i", 0.361, 0.9508, 0.8357], ["C", "2i", 0.4247, 0.7046, 1.0013], ["C", "2i", 0.4567, 0.8219, 0.7939], ["C", "2i", 0.4891, 0.6992, 0.8773], ["H", "2i", 0.0202, 0.6237, 0.0843], ["H", "2i", 0.091, 0.72, 0.8725], ["H", "2i", 0.0825, 0.9432, 0.7063], ["H", "2i", 0.1251, 0.2336, 0.374], ["H", "2i", 0.1071, 0.3612, 0.1673], ["H", "2i", 0.1893, 0.4385, 0.956], ["H", "2i", 0.2146, 0.9541, 0.1901], ["H", "2i", 0.2367, 0.4492, 0.4627], ["H", "2i", 0.2702, 0.5807, 0.6625], ["H", "2i", 0.311, 0.2692, 0.531], ["H", "2i", 0.3394, 0.4006, 0.7309], ["H", "2i", 0.3364, 0.0475, 0.7716], ["H", "2i", 0.4238, 0.9236, 0.3902], ["H", "2i", 0.4532, 0.6112, 0.0668], ["H", "2i", 0.4736, 0.4925, 0.6094], ["H", "2i", 0.4322, 0.4, 0.1548], ["H", "2i", 0.5053, 0.8177, 0.6969], ["O", "2i", 0.0705, 0.3522, 0.6068], ["O", "2i", 0.1777, 0.2096, 0.9064], ["O", "2i", 0.2606, 0.5884, 0.2387], ["N", "2i", 0.1301, 0.1296, 0.108], ["N", "2i", 0.2651, 0.8455, 0.169], ["N", "2i", 0.2644, 0.9422, 0.5531]], "relaxed_in": "r²SCAN+rVV10", "starting_structure": "a measured one from the Crystallography Open Database"}, "ground_state": {"method": "r²SCAN+rVV10", "program": "dft", "energy_above_hull_meV_per_atom": 210, "band_gap_eV": 3.03, "magnetic_order": "none"}, "notes_on_the_results": {"notes": ["Spin–orbit coupling doesn't change the gap in r²SCAN on this structure, and so is taken not to change HSE06's."]}, "run_times": {"this_property": ["HSE06 single point with band energies (80 atoms, 12 k-points, bands at 6 k-points): 43 s on 32 vCPUs (Intel Xeon).", "r²SCAN single point, 2 runs (80 atoms): 7 s (18 k-points) and 18 s (60 k-points) on 16 vCPUs (AMD EPYC).", "r²SCAN single point with band energies, 2 runs (80 atoms, 18 k-points): 19 s (bands at 65 k-points) and 22 s (bands at 52 k-points) on 16 vCPUs (AMD EPYC).", "r²SCAN+SOC single point with band energies (80 atoms, 18 k-points, with a search for the band edges over many further k-points): 26 s on 16 vCPUs (AMD EPYC).", "Together these used 47 vCPU-minutes.", "Of these, the runs added for a study of the band edges with spin–orbit coupling (methods run: r²SCAN, r²SCAN+SOC) used 25 vCPU-minutes.", "A calculation may also rest on runs that weren't added for it."]}}